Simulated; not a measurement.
{"formula": "ScVF6", "space_group": "Fm-3m", "property": "effective masses", "method": {"name": "r²SCAN+U without spin–orbit coupling or phonons, as the bare bands' conductivity masses, averaged over each edge's carriers at 300 K", "program": "The DFT code and BoltzTraP2 26.3.1"}, "notes": ["The distance to the next band is the least at one k-point, among the states within 0.1 eV of the edge.", "The masses are averaged over magnetic domains.", "The moments are held in their order, which a real crystal may have lost at 300 K. Another order, even of nearly the same energy, can halve or double a heavy mass.", "These masses can depend strongly on the U, and with the same U two codes differed by a quarter in one of our tests. Real carriers in such a crystal may hop as small polarons, which are left out.", "The remaining notes are on the crystal's structure and ground state.", "In our tests on five chlorides and bromides, the gap in r²SCAN with a U was up to 1.5 eV too narrow. We have tested no fluoride, whose gap may be several eV too narrow.", "r²SCAN+U can choose the wrong magnetic order, or give one to a crystal that really has none."], "caution": "Some of these results are doubtful; see the notes after them.", "values": {"electron_mass_mₑ": 12, "electron_density_of_states_mass_mₑ": 7.9, "effective_density_of_conduction_states_at_300_K_per_cm3": 5.6e+20, "distance_to_the_next_conduction_band_of_its_spin_eV": 1.18, "hole_mass_mₑ": 17, "hole_density_of_states_mass_mₑ": 21, "effective_density_of_valence_states_at_300_K_per_cm3": 2.5e+21, "distance_to_the_next_valence_band_of_its_spin_eV": 0.01}, "structure": {"cell": {"a": 7.9}, "sites": [["Sc", "4a", 0, 0, 0], ["V", "4b", 0.5, 0.5, 0.5], ["F", "24e", 0.2547, 0, 0]], "relaxed_in": "r²SCAN+U (U = 1 eV on V)", "starting_structure": "a calculated one, made by putting other elements into a structure from the Materials Project or the Crystallography Open Database and relaxing it with the learned potential PET-OMat"}, "ground_state": {"method": "r²SCAN+U", "program": "dft", "energy_above_hull_meV_per_atom": 6, "magnetic_order": "antiferromagnetic"}, "notes_on_the_results": {"notes": ["The gap of these bands, 1.76 eV, is well under HSE06's, 3.56, but HSE06 can overstate the gaps of such compounds, so either may be the nearer.", "The magnetic cell is twice as large as the crystal's primitive cell. That folds the bands, so the next band can be the same one, brought from another wavevector."], "on_the_method": {"known_error": "We have no test on magnets or on bands as narrow as its electrons' and holes', whose masses depend strongly on the functional and the U, and whose real carriers often hop as small polarons."}}, "run_times": {"this_property": ["r²SCAN+U single point with band energies, 4 runs (16 atoms, 200 k-points, spin-polarised): from 23 s (bands at 69 k-points) to 40 s (bands at 320 k-points) on 16 vCPUs (AMD EPYC), summing to 2.1 min.", "BoltzTraP2, band interpolation and Boltzmann transport (16 atoms, 6 bands, 195 irreducible k-points): 5 s on 4 vCPUs (Intel Xeon).", "Together these used 35 vCPU-minutes."]}}